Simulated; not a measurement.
{"formula": "MgPd2In4", "space_group": "R-3m", "property": "orbital make-up of the electronic states", "method": {"name": "r²SCAN, with Löwdin's projections of the states", "program": "our DFT code", "known_error": "In our tests on 61 crystals, our DFT code and VASP agreed within 0.05 eV on a centre and 1 point on a share nine times in ten, but another choice of orbitals often changes a share by 10 to 60% of itself, and typically moves a centre by 0.1 eV, or by 0.3 for an early metal's d and 0.7 for a metal's p."}, "notes": ["Our DFT code projects the states on free atoms' orbitals, made orthogonal by Löwdin's method, and our own script averages over energy, so counts and shares are approximate.", "A shell's centre is the mean energy of the middle 80% of its filled states, over all its element's atoms, and its marks are the means around their 10% and 90% points. Its count includes its share of the bonds, so a formally empty shell has one too.", "Energies are from the Fermi level, and states are counted down to −12 eV, or −17 for In 5s and In 5p. A shell may have gaps between its marks, so its centre is a mean and needn't be a level. Weight in a distant band can pull a mark far out, and the centre too.", "Densities of states are of both spins, and are converged to about 5%, except beside narrow peaks and in dips. Those at the Fermi level are averaged over about 0.1 eV, so beside a steep edge they take in its tail.", "The rest of the states lies in shells that aren't named, such as most elements' outer s, or in no orbital, as between the atoms. Most metals' empty p shells aren't projected on, so their neighbours' counts and shares take in part of that weight.", "These states are calculated without spin–orbit coupling, which would split In 5p."], "structure": {"cell": {"a": 4.481, "c": 27.47}, "sites": [["Mg", "3a", 0, 0, 0], ["Pd", "6c", 0, 0, 0.0978], ["In", "6c", 0, 0, 0.1996], ["In", "6c", 0, 0, 0.3975]], "relaxed_in": "r²SCAN", "starting_structure": "a calculated one from the Alexandria database"}, "values": {"filled_shells": {"Pd 4d": {"electrons_per_atom": 9.4, "centre_eV": -3.43, "lower_mark_eV": -4.6, "upper_mark_eV": -2.3}, "In 5s": {"electrons_per_atom": 1.2, "centre_eV": -5.42, "lower_mark_eV": -8.0, "upper_mark_eV": -1.3}, "In 5p": {"electrons_per_atom": 2.0, "centre_eV": -2.87, "lower_mark_eV": -6.7, "upper_mark_eV": -0.4}}, "states_at_the_fermi_level_per_eV_per_atom": 0.4, "mean_states_per_eV_per_atom_in_ranges_from_the_fermi_level": {"−1.5 to 0 eV": 0.44, "−0.3 to 0 eV": 0.39, "0 to 0.3 eV": 0.39, "0 to 1.5 eV": 0.36}, "shares_at_the_fermi_level_percent": {"In 5p": 68, "Pd 4d": 12, "In 5s": 11, "the rest": 9}, "states_at_the_fermi_level_per_eV_per_atom_of_its_element": {"Pd 4d": 0.17, "In 5s": 0.075, "In 5p": 0.48}}, "ground_state": {"method": "r²SCAN", "program": "our DFT code", "energy_above_hull_meV_per_atom": 67, "magnetic_order": "none"}, "notes_on_the_results": {"notes": ["Within 1.5 eV of the Fermi level the density of states, per eV and atom and averaged over about 0.1 eV, is highest (0.52) at −0.60 eV. Within 1.5 eV of the Fermi level it is lowest (0.28) at +1.20 eV."]}, "run_times": {"this_property": ["Our DFT code, r²SCAN single point with density of states (7 atoms, 9×9×9 k-mesh, 17×17×17 k-mesh for the density of states): 24 s on 16 vCPUs (Intel Xeon)."]}}